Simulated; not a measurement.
{"formula": "NiCl2", "space_group": "R-3m", "property": "the electronic and static permittivities, Born charges and optical vibrations at Γ", "method": {"name": "the dielectric response, starting from the crystal as relaxed in HSE06", "program": "our DFT code", "run_in": "HSE06", "as_run": ["Our DFT code calculated the response to a field and the vibrations at Γ by perturbation theory in HSE06, for the relaxed crystal, in its magnetic order. The force constants come from a coarser k-mesh than usual, on which soft polar vibrations come out too soft."], "by_quantity": ["birefringence: HSE06, of the electrons alone, at long wavelengths; in size", "refractive index: HSE06, of the electrons alone, at long wavelengths"], "in_general": "Perturbation theory gives the electronic permittivity and, except in most magnets, the Born charges. Where it can't take the ground state's functional, another stands in. Harmonic vibrations give the ions' part. Against measurements, r²SCAN's electronic permittivity was typically 5% off (HSE06's 2%), at worst 31% high or 66% low, and the top frequency 3%. Across 120 crystals, r²SCAN's static permittivity was typically 4% off below 20, and 21% above. Our DFT code gives the electrons' response and force constants. A repeat uses VASP. Our own scripts take slopes where runs give only forces or Berry phases, impose symmetry and sum rules, find the modes, and apply Gonze and Lee's formulas."}, "notes": ["Our DFT code calculated the response to a field and the vibrations at Γ by perturbation theory in HSE06, for the relaxed crystal, in its magnetic order. The force constants come from a coarser k-mesh than usual, on which soft polar vibrations come out too soft."], "values": {"electronic_permittivity": 3.1, "static_permittivity": 4.7, "refractive_index": 1.76, "birefringence": 0.31, "lowest_optical_vibration_at_Γ_in_cm⁻¹": 167, "highest_vibration_at_Γ_without_the_longitudinal_shift_in_cm⁻¹": 285, "highest_vibration_at_Γ_with_the_longitudinal_shift_in_cm⁻¹": 297}, "structure": {"cell": {"a": 3.493, "c": 19.889}, "sites": [["Ni", "3a", 0, 0, 0], ["Cl", "6c", 0, 0, 0.2671]], "relaxed_in": "HSE06", "starting_structure": "a measured one from the Crystallography Open Database"}, "notes_on_the_results": {"notes": ["Electronic permittivity ε∞, with the ions held: 3.45 in the plane of a and b and 2.39 along c, with a mean of 3.10. Well below the gap and above the vibrations, the mean gives a refractive index of 1.760, and the birefringence is 0.310, with the lower index for a field along c.", "Born charges in e, as means over directions: Ni +1.79 (principal values +0.89, +2.24 and +2.24), Cl −0.90 (principal values −1.12, −1.12 and −0.44).", "Static permittivity, with the ions free and the cell held: 5.76 in the plane of a and b and 2.61 along c, with a mean of 4.71. Of the 1.61 that the ions add to the mean, 1.54 comes from the vibration at 218 cm⁻¹ (kinetic energy 55% Ni and 45% Cl). The polar vibrations' mean frequency, weighted by what each adds and taken over inverse squares, is 220 cm⁻¹.", "Optical vibrations at Γ, without the longitudinal shift, in cm⁻¹: 167 (×2), 218* (×2), 257, 285*. Those marked * are infrared-active. The lowest one's kinetic energy is 100% Cl, and the highest one's 55% Ni and 45% Cl. With the field that a long polar wave brings, the highest frequency in any direction is 297 cm⁻¹."]}, "run_times": {"this_calculation": ["Our DFT code, HSE06 DFPT Γ-point phonons with their ground state (6 atoms, 49 k-points, spin-polarised): 15 min on 16 vCPUs (AMD EPYC).", "Our DFT code, HSE06 single point (6 atoms, 49 k-points, spin-polarised): 49 s on 16 vCPUs (AMD EPYC).", "Our DFT code, HSE06 DFPT permittivity and Born charges with their ground state (6 atoms, 49 k-points, 64-point k-mesh for the field's response in a reduced basis, 4×4×4 k-mesh for the exact exchange in that response, spin-polarised): 40 min on 32 vCPUs (AMD EPYC).", "Together these used 26 vCPU-hours."]}}